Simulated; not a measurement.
{"material": "amorphous Sn₅₄In₄₆ oxide", "nominal_atomic_percent": {"In": 16.61, "O": 63.9, "Sn": 19.49}, "how_its_cells_were_made": "The learned potential PET-MAD-S 1.6 cooled 6 melts of about 97 atoms (starting temperature 3500 to 3900 K) at 77 to 85 K/ps, with its pressure corrected to DFT's, to 45% of their starting temperature, and then to 300 K in a few ps. VASP, in r²SCAN+rVV10 without spin, then relaxed each glass's atoms and volume at 0 K. Springs kept the hot anions from pairing. So fast a quench leaves more disorder than a real glass has, and the composition may really crystallise or unmix.", "cell": "Number 1 of 6. One cell's values scatter about the glass's.", "atoms_in_the_cell": {"In": 16, "O": 62, "Sn": 19}, "structure": {"method": "A learned potential's quench, last relaxed in r²SCAN+rVV10 by our DFT code.", "cubic_cell_side_angstrom": 10.816, "positions_angstrom": {"In": [[7.56, 3.01, 9.12], [10.13, 9.18, 1.41], [3.69, 5.59, 10.46], [1.78, 6.52, 2.65], [4.5, 3.32, 7.94], [5.74, 6.88, 7.66], [10.0, 1.86, 6.5], [9.32, 0.47, 9.66], [4.3, 10.14, 8.32], [0.62, 9.11, 8.47], [3.75, 5.07, 5.3], [10.25, 3.27, 0.82], [10.44, 7.71, 5.24], [8.5, 6.82, 2.61], [3.83, 0.08, 3.21], [1.21, 3.23, 8.71]], "O": [[2.02, 0.67, 4.34], [0.02, 4.58, 10.2], [2.33, 7.17, 9.84], [7.41, 5.44, 1.37], [5.15, 6.06, 3.64], [5.62, 3.19, 9.73], [1.0, 8.31, 6.65], [2.95, 4.32, 8.95], [9.68, 10.07, 7.91], [5.29, 5.03, 6.77], [1.13, 1.53, 7.31], [10.78, 9.93, 10.37], [6.73, 7.86, 0.97], [7.37, 10.32, 9.41], [4.0, 1.29, 7.91], [8.47, 3.06, 5.4], [0.26, 2.87, 4.82], [2.94, 2.16, 0.07], [9.36, 7.16, 0.54], [7.08, 8.21, 3.69], [1.46, 7.73, 4.21], [6.42, 2.73, 7.0], [1.04, 2.62, 2.06], [8.28, 4.96, 9.36], [5.3, 9.8, 2.06], [2.33, 10.03, 9.55], [7.71, 5.87, 6.88], [0.16, 0.25, 1.85], [10.41, 3.85, 7.58], [3.19, 3.27, 6.22], [2.97, 10.05, 6.7], [10.36, 5.54, 2.81], [4.48, 4.36, 1.27], [0.32, 1.85, 10.12], [9.61, 8.55, 3.38], [7.83, 5.17, 3.96], [2.54, 4.81, 3.66], [9.33, 2.58, 2.66], [8.29, 10.31, 1.27], [8.63, 8.49, 5.96], [5.77, 8.92, 7.34], [9.82, 0.31, 4.77], [3.71, 6.9, 6.35], [8.74, 1.73, 8.13], [6.18, 0.88, 0.5], [5.51, 6.17, 9.64], [5.79, 3.47, 4.46], [7.68, 7.61, 8.75], [10.58, 7.0, 8.74], [3.75, 7.32, 1.56], [2.71, 10.28, 1.42], [4.0, 2.06, 2.47], [7.2, 0.65, 3.62], [4.76, 9.17, 10.12], [7.36, 10.77, 6.1], [8.59, 2.16, 0.06], [1.95, 5.2, 0.99], [6.53, 2.91, 1.82], [4.58, 0.85, 5.08], [1.04, 7.9, 1.16], [3.96, 8.93, 4.1], [10.13, 5.72, 5.71]], "Sn": [[0.43, 6.47, 10.59], [8.2, 9.8, 4.45], [2.72, 3.59, 2.08], [7.81, 1.41, 1.82], [4.91, 2.35, 0.6], [2.74, 8.43, 5.61], [6.16, 4.6, 2.71], [6.4, 1.54, 5.32], [6.99, 4.41, 5.82], [9.51, 5.59, 7.76], [7.42, 6.5, 10.42], [7.79, 9.35, 7.65], [0.26, 1.32, 3.53], [6.45, 9.73, 0.33], [1.55, 0.6, 0.24], [3.0, 8.67, 0.24], [2.82, 1.26, 6.17], [9.75, 4.27, 4.25], [5.26, 7.97, 2.86]]}}, "density": {"method": "The volume that VASP's r²SCAN+rVV10 gave after the learned potential's quench.", "known_error": "It was 4% from the measured density (root mean square) in 45 oxide glasses and dense films.", "g_per_cm3": 6.67}, "thermal_conductivity": {"method": "Calculated by the harmonic theory of Allen and Feldman, in r²SCAN+rVV10 without spin, by our plane-wave PAW DFT code. That relaxed the cell's atoms again at its volume, to 0.003 eV/Å, and found its force constants by perturbation theory, at 500 eV and Γ. They were interpolated to 4×4×4 wavevectors, with the long-ranged forces of the Born charges. A mode's diffusivity sums its couplings to the others by the heat flux, and we gave that sum's delta function a Gaussian's standard deviation of 1.1 meV, which is four spacings of the lower half of the modes. The modes have Bose–Einstein statistics, and the structure is frozen at every temperature. Anharmonicity, the long free paths of sound waves, any electrons' heat and a film's interfaces are left out.", "known_error": "It usually reads low, and it failed its check on films. For about 55 bulk oxide glasses at room temperature, it gave a median 0.8 of the measured value, and 0.65 to 1.1 for eight in ten. About a quarter of those were measured as diffusivities, which we multiplied by our own heat capacities. For 19 oxide and nitride films the median was 0.8 too, but that range was 0.5 to 1.6, and it predicted the changes between one laboratory's films no better than assuming none. In–Zn and In–Ga–Zn oxides read 0.45 to 0.75, and no oxide of Hf or Zr could be checked. Other temperatures are nearly unchecked, and the cold values can be much lower still, as Si₃N₄'s was at 100 K.", "at_300_k_w_per_m_k": 0.814, "along_x_y_and_z_at_300_k_w_per_m_k": [0.82, 0.85, 0.773], "by_temperature_w_per_m_k": {"100 K": 0.441, "150 K": 0.589, "200 K": 0.692, "250 K": 0.764, "300 K": 0.814, "400 K": 0.875, "500 K": 0.909, "600 K": 0.928}}, "dielectric_response": {"method": "Perturbation theory in r²SCAN+rVV10 by our DFT code, on a shifted 2×2×2 mesh, with the ions' part from the harmonic modes at Γ. One soft mode can dominate that part in a cell.", "known_error": "These weren't themselves checked against measurements. In 356 oxide cells both constants were a median 2% above those of a method in VASP, whose static constant erred by about 25% against measured oxides. That one was 1.6 to 1.8 times too high for five of nine films with much La or Zr, and only 0.4 to 0.6 of the four highest measured constants, those of Nb₂O₅, SrTa₂O₆, LaLuO₃ and a bismuth borate.", "electronic_dielectric_constant": 4.34, "static_dielectric_constant": 15.8, "mean_born_charges_e": {"In": 3.35, "O": -2.11, "Sn": 4.07}}, "run_times": ["r²SCAN+rVV10 relaxation, perturbation theory with a field and Allen–Feldman sums in our DFT code (97 atoms): 693 s on 16 vCPUs (AMD EPYC)."]}